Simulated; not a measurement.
{"formula": "FeSiO3", "space_group": "Pbca", "property": "a first look at the mean thermal expansion and, from orthorhombic up, each axis's", "method": {"name": "quasi-harmonic phonons in a learned potential, starting from the crystal as relaxed in r²SCAN+U (U = 2.5 eV on Fe)", "program": "the learned potential PET-OMat", "settings": {"potential": "PET-OMat"}, "run_in": "PET-OMat", "by_quantity": ["Grüneisen parameter: PET-OMat, quasi-harmonic to first order, on a structure that the potential relaxed and DFT didn't, at 300 K", "heat capacity: PET-OMat, quasi-harmonic to first order, at constant pressure, on a structure that the potential relaxed and DFT didn't, at 300 K", "linear thermal expansion: PET-OMat, quasi-harmonic to first order, on a structure that the potential relaxed and DFT didn't, at 300 K; a mean over directions", "mean linear thermal expansion: PET-OMat, quasi-harmonic to first order, on a structure that the potential relaxed and DFT didn't; a mean over directions"], "in_general": "The potential, not DFT, relaxes the crystal, whose phonons are calculated with it pulled and pushed. Grüneisen's relation gives the expansion, at the volume of 0 K. A potential's phonons can change erratically with strain. Which axis expands most is often wrong. The potential gives the forces and stresses. Our own scripts relax the crystal and take its compliance and force constants by finite differences, phonopy interpolates those, and the scripts sum over the modes.", "caveats": ["This first-order formula was chosen here over the full quasi-harmonic one because it matched measured expansions better, and this crystal may have been among those compared."]}, "caution": "Some of these results are doubtful; see the notes after them.", "values": {"mean_linear_thermal_expansion_at_300_K_by_a_learned_potential_in_10⁻⁶/K": 9.8, "mean_linear_thermal_expansion_from_300_to_1000_K_by_a_learned_potential_in_10⁻⁶/K": 11.0, "mean_Grüneisen_parameter_at_300_K_by_a_learned_potential": 0.72, "thermal_pressure_coefficient_at_300_K_by_a_learned_potential_in_MPa/K": 1.78, "Reuss_bulk_modulus_at_300_K_by_a_learned_potential_in_GPa": null, "heat_capacity_at_constant_pressure_at_300_K_by_a_learned_potential_in_J/(K·mol_of_atoms)": 17.5, "thermal_expansion_along_a_at_300_K_by_a_learned_potential_in_10⁻⁶/K": 4.3, "thermal_expansion_along_b_at_300_K_by_a_learned_potential_in_10⁻⁶/K": 16.5, "thermal_expansion_along_c_at_300_K_by_a_learned_potential_in_10⁻⁶/K": 8.6}, "structure": {"cell": {"a": 5.258, "b": 18.475, "c": 9.092}, "sites": [["Fe", "8c", 0.1261, 0.1246, 0.1551], ["Fe", "8c", 0.1297, 0.1226, 0.5126], ["Si", "8c", 0.049, 0.7265, 0.6609], ["Si", "8c", 0.2151, 0.0262, 0.8337], ["O", "8c", 0.0381, 0.6863, 0.1587], ["O", "8c", 0.0562, 0.6863, 0.504], ["O", "8c", 0.0803, 0.552, 0.7039], ["O", "8c", 0.183, 0.1969, 0.7349], ["O", "8c", 0.1918, 0.5662, 0.9807], ["O", "8c", 0.2174, 0.5617, 0.3348]], "relaxed_in": "r²SCAN+U (U = 2.5 eV on Fe)", "starting_structure": "a measured one from the Crystallography Open Database"}, "notes_on_the_results": {"notes": ["Thermal expansion, quasi-harmonic to first order, in the learned potential PET-OMat, which learned PBE. The potential itself relaxed the crystal, to 11.51 Å³ per atom, and every value here is for that structure, which DFT didn't relax. The phonons are on a dense mesh, with the crystal pulled and pushed a little. The axes are those of its cell in Pbca, with a = 5.33, b = 18.71 and c = 9.23 Å. The values along them are very unsure: the length of our pulls alone can part two equivalent directions by 10 × 10⁻⁶/K, as it did when hcp Zr was treated as orthorhombic. It leaves out electrons, spins, defects, melting and other changes of phase, and any anharmonicity beyond the modes' shift with strain. PET-OMat learned the oxides and fluorides of Fe with a Hubbard U. PET-OMat takes no spins as input, and learned mostly from parallel ones.", "At 300 K the mean linear coefficient is 9.8 × 10⁻⁶/K: 4.3 along a, 16.5 along b and 8.6 along c. The mean coefficient is 5.5 at 100 K, 8.6 at 200 K, 10.4 at 400 K, 10.8 at 500 K, 11.2 at 700 K and 11.5 at 1000 K, and averages 11.0 from 300 to 1000 K. The modes and the stiffness are kept as at 0 K, so a real crystal's coefficient usually rises further when hot.", "At 300 K the coefficient is the mean Grüneisen parameter, 0.72, times the heat capacity, 2.49 J/(K cm³), over three times the bulk modulus, 60.5 GPa by Reuss's bound, all at the volume that zero-point motion gives at 0 K. The first two multiply to the thermal pressure coefficient, by which the pressure rises at fixed volume: 1.78 MPa/K.", "The lowest third of the modes, at 161 cm⁻¹ on average and with 48% of their kinetic energy on Fe, have a Grüneisen parameter of 1.13, and add 7.0 × 10⁻⁶/K to the mean coefficient. For the middle third (364 cm⁻¹, 73% on O) those are 0.43 and 2.2, and for the highest (786 cm⁻¹, 67% on O) 0.24 and 0.6.", "If the cell were held, the thermal pressure would grow by 1.24 along a, 2.98 along b and 1.68 along c, in MPa/K. The compliances that turn that into strain, at the volume of 0 K, are S₁₁ = 9.08, S₂₂ = 8.03, S₃₃ = 12.2, S₁₂ = −1.45, S₁₃ = −1.60 and S₂₃ = −3.35 per TPa.", "Zero-point motion changes the static crystal's volume by +0.69%, and warming to 300 K by a further +0.57%. The bulk modulus, 66.5 GPa in the static crystal, changes far more steeply with that than a crystal's usually does. So the 55.2 GPa that it comes to when warm isn't counted as a result, and the coefficients, which are divided by it, are less sure. The heat capacity at 300 K is 17.4 J/(K·mol of atoms) at constant volume, and 17.5 at constant pressure."], "on_the_method": {"caveats": ["The phonons are on a dense mesh, with the crystal pulled and pushed a little. The axes are those of its cell in Pbca, with a = 5.33, b = 18.71 and c = 9.23 Å. The values along them are very unsure: the length of our pulls alone can part two equivalent directions by 10 × 10⁻⁶/K, as it did when hcp Zr was treated as orthorhombic. It leaves out electrons, spins, defects, melting and other changes of phase, and any anharmonicity beyond the modes' shift with strain."]}}, "run_times": {"this_calculation": ["The learned potential PET-OMat, relaxation (80 atoms): 41 s on 4 vCPUs (AMD EPYC).", "The learned potential PET-OMat, relaxation, and quasi-harmonic phonons in supercells (80-atom unit cell): 28 min on 16 vCPUs (Intel Xeon).", "Together these used 7.4 vCPU-hours."]}}